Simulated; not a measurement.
{"formula": "Sc2GaAl", "space_group": "P4/mmm", "property": "relaxed structure and formation energy", "method": {"name": "r²SCAN", "program": "dft", "known_error": "On alloys and other crystals with few anions or none in our tests, it missed measured formation enthalpies by 0.05 eV per atom and volumes by 1.5% on average. Its competing phases and elements may have used any of our builds. Put on one zero, their energies agreed within 0.13 meV per atom in nine of ten, but about one magnetic run in fifty ended in another state."}, "notes": ["A learned potential took the relaxation's first steps, and DFT finished it. No distortion of lower symmetry was looked for, except any that an order of spins or orbitals brings, so the crystal may be unstable against one.", "The hull is built from a list of measured and predicted phases of these elements, in the same method. Most of those were relaxed by a learned potential and then loosely by DFT, which in a few left the potential's cell as it was.", "In our tests the cohesive energies of 22 transition metals missed by 0.4 eV per atom on average, and a compound carries its elements' errors in proportion.", "The states at the Fermi level are averaged over about 0.1 eV.", "The formation energy is relative to hcp Sc (ferromagnetic in r²SCAN, unlike the real metal; the moments lower that metal by about 40 meV per Sc atom), α-Ga and fcc Al.", "Our list of phases has no other structure of this formula, so none was compared."], "structure": {"cell": {"a": 3.35, "c": 6.736}, "sites": [["Sc", "2g", 0, 0, 0.2448], ["Ga", "1c", 0.5, 0.5, 0], ["Al", "1d", 0.5, 0.5, 0.5]], "relaxed_in": "r²SCAN", "before_relaxation": {"source": "a calculated one from the Alexandria database", "space_group": "P4/mmm", "cell": {"a": 3.351, "c": 6.8}, "sites": [["Sc", "2g", 0, 0, 0.2455], ["Ga", "1c", 0.5, 0.5, 0], ["Al", "1d", 0.5, 0.5, 0.5]]}}, "values": {"formation_energy_eV_per_atom": -0.546, "energy_above_hull_meV_per_atom": 55, "cohesive_energy_eV_per_atom": 4.17, "band_gap_eV": 0.0, "states_at_fermi_level_per_eV_per_atom": 0.39, "unenhanced_sommerfeld_coefficient_mJ_per_K2_per_mol_of_atoms": 0.93, "density_g_per_cm3": 4.1, "volume_Å3_per_atom": 18.9, "magnetic_order": "none", "dimensions_of_bonding": 3, "is_polar": false, "nearest_neighbours_Å": {"Sc–Ga": 2.89, "Sc–Al": 2.93}, "neighbours": {"Sc": "4 Ga at 2.89 Å, 4 Al at 2.93 Å and 6 Sc (1 at 3.30, 4 at 3.35 and 1 at 3.44 Å)", "Ga": "8 Sc at 2.89 Å [cube]", "Al": "8 Sc at 2.93 Å"}, "shortest_distances_of_other_pairs_Å": {"Ga–Ga": 3.35, "Al–Al": 3.35, "Ga–Al": 3.37}, "lowest_mixture_of_other_formulas": [{"formula": "Sc3Ga2", "space_group": "I4/mcm", "share_of_atoms": 0.625, "formation_energy_eV_per_atom": -0.643, "structure_is_from": "the Materials Project"}, {"formula": "ScAl2", "space_group": "Fd-3m", "share_of_atoms": 0.375, "formation_energy_eV_per_atom": -0.53, "structure_is_from": "the Materials Project"}], "energy_above_that_mixture_meV_per_atom": 55}, "notes_on_the_results": {"notes": ["The relaxed crystal is itself among the listed phases, one from Alexandria.", "No lower state came from starting with parallel or opposed spins."]}, "run_times": {"relaxation_and_ground_state": ["The learned potential PET-MAD, first guess at the structure, which DFT may not use (4 atoms): 13 s on 4 vCPUs (AMD EPYC).", "r²SCAN single point, 11 runs: from 4 s (4 atoms, 432 k-points, light settings) to 12 s (8 atoms, 256 k-points, spin-polarised, light settings) on 4 vCPUs (AMD EPYC), summing to 88 s.", "r²SCAN relaxation (4 atoms, 486 k-points, 4 steps): 9 s on 4 vCPUs (AMD EPYC).", "r²SCAN relaxation (4 atoms, 2,744 k-points, 5 steps): 11 s on 16 vCPUs (AMD EPYC).", "r²SCAN single point with band energies (4 atoms, 576 k-points, bands at 270 k-points): 10 s on 4 vCPUs (AMD EPYC).", "Together these used 11 vCPU-minutes."]}}